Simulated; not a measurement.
{"formula": "RhSbF6", "space_group": "Fm-3m", "property": "band gap under pressure", "method": {"name": "r²SCAN, from cells of slightly less and more volume with the shape and atoms relaxed, at 0 K", "program": "dft", "known_error": "In our tests of r²SCAN on nine mostly stiff crystals without moments, the gap's dE/d ln V was on average 1.0 eV from the measured one and its dE/dP 7 meV per GPa, though a soft crystal's error per GPa can be many times that."}, "notes": ["The slopes leave out spin–orbit coupling, which can change them.", "The remaining notes are on the crystal's structure and ground state.", "In our tests on compounds of Rh, Ir, Pd, Pt or Au with oxygen or a halogen, the gap in r²SCAN was typically 30 to 50% narrower than HSE06's, which may itself be too wide.", "With spin–orbit coupling a gap in r²SCAN is usually too narrow, so it needn't be nearer the real one than the gap without."], "caution": "Some of these results are doubtful; see the notes after them.", "values": {"gap_slope_with_pressure_meV_per_GPa": null, "gap_slope_with_log_volume_eV": null, "least_direct_gap_slope_with_log_volume_eV": null, "hydrostatic_bulk_modulus_GPa": 93.5}, "structure": {"cell": {"a": 8.281}, "sites": [["Rh", "4a", 0, 0, 0], ["Sb", "4b", 0.5, 0.5, 0.5], ["F", "24e", 0.241, 0, 0]], "relaxed_in": "r²SCAN", "starting_structure": "a calculated one from the Alexandria database"}, "ground_state": {"method": "r²SCAN", "program": "dft", "energy_above_hull_meV_per_atom": 118, "band_gap_eV": 1.92, "band_gap_with_spin_orbit_eV": 1.79, "magnetic_order": "none"}, "notes_on_the_results": {"notes": ["With 2% less and more volume (steps of 0.02 in ln V), and the shape and atoms relaxed, the pressure changes by +1.96 and −1.78 GPa, which is a bulk modulus of 93.5 GPa.", "The r²SCAN gap changes by +41 meV when squeezed and by −55 meV when stretched. Those make no single slope. The squeezed side alone gives a dE/d ln V of −2.05 eV and the stretched side −2.73, and neither counts as a result.", "The least direct gap changes by −39 meV when squeezed and by −58 meV when stretched. Those make no single slope. The squeezed side alone gives a dE/d ln V of 1.93 eV and the stretched side −2.89, and neither counts as a result."]}, "run_times": {"this_property": ["r²SCAN relaxation in a fixed cell, 3 runs (8 atoms, 7×7×7 k-mesh, 3 steps): 11 to 13 s each on 4 vCPUs (AMD EPYC), summing to 36 s.", "r²SCAN single point with band energies, 3 runs (8 atoms, 4×4×4 k-mesh, bands at 26 k-points): 6 s each on 4 vCPUs (AMD EPYC), summing to 18 s.", "Together these used 3.6 vCPU-minutes."]}}